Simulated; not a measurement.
{"formula": "Cs3ZnMn2Cl9", "space_group": "R3m", "property": "electric field gradients and quadrupole couplings", "method": {"name": "r²SCAN+U+rVV10 (U = 1.7 eV on Mn)", "program": "dft", "known_error": "In our tests on 74 crystals, none a known magnet or with a U, 83 quadrupole couplings lay typically 10% from the measured ones, but small ones can be far off, and in four salts with nearly degenerate d orbitals Fe's Mössbauer splittings were mostly 1.6 to 3 times too large."}, "notes": ["The gradients are for atoms at rest. Vzz is the tensor's principal value of largest size. A coupling is the size of eQVzz/h, for the isotope's tabulated quadrupole moment Q (Stone, IAEA, INDC(NDS)-0833, 2021). A site's number counts its element's sites in the structure's order.", "The gradients are those of the magnetic state, whose order, uneven filling of the orbitals or slight distortion can give a site a gradient or an asymmetry that the structure's symmetry forbids. Where it makes a site's atoms differ, the largest is given. An NQR line leaves out the hyperfine field of that order, which would split it.", "The remaining notes are on the crystal's structure and ground state.", "In our tests on five chlorides and bromides, the gap in r²SCAN with a U was up to 1.5 eV too narrow.", "r²SCAN+U+rVV10 can choose the wrong magnetic order, or give one to a crystal that really has none."], "structure": {"cell": {"a": 7.188, "c": 26.944}, "sites": [["Cs", "3a", 0, 0, 0], ["Cs", "3a", 0, 0, 0.2206], ["Cs", "3a", 0, 0, 0.4405], ["Zn", "3a", 0, 0, 0.6056], ["Mn", "3a", 0, 0, 0.7205], ["Mn", "3a", 0, 0, 0.8368], ["Cl", "9b", 0.1604, 0.8396, 0.7778], ["Cl", "9b", 0.1636, 0.8364, 0.5545], ["Cl", "9b", 0.1752, 0.8248, 0.3283]], "relaxed_in": "r²SCAN+U+rVV10 (U = 1.7 eV on Mn)", "starting_structure": "a calculated one, made by putting other elements into a structure from the Materials Project or the Crystallography Open Database and relaxing it with the learned potential PET-OMat"}, "values": {"sites": {"Cs1": {"Vzz_1e21_V_per_m2": 2.32, "asymmetry": 0.0, "isotope": "133Cs", "quadrupole_coupling_size_MHz": 0.192, "highest_NQR_line_MHz": 0.041}, "Cs2": {"Vzz_1e21_V_per_m2": 1.51, "asymmetry": 0.0, "isotope": "133Cs", "quadrupole_coupling_size_MHz": 0.125, "highest_NQR_line_MHz": 0.027}, "Cs3": {"Vzz_1e21_V_per_m2": 2.41, "asymmetry": 0.0, "isotope": "133Cs", "quadrupole_coupling_size_MHz": 0.199, "highest_NQR_line_MHz": 0.043}, "Zn": {"Vzz_1e21_V_per_m2": 0.072, "asymmetry": 0.16, "isotope": "67Zn", "quadrupole_coupling_size_MHz": 0.212, "highest_NQR_line_MHz": 0.063}, "Mn1": {"Vzz_1e21_V_per_m2": -0.71, "asymmetry": 0.0, "isotope": "55Mn", "quadrupole_coupling_size_MHz": 5.63, "highest_NQR_line_MHz": 1.69}, "Mn2": {"Vzz_1e21_V_per_m2": -0.01, "asymmetry": 0.16, "isotope": "55Mn", "quadrupole_coupling_size_MHz": 0.077, "highest_NQR_line_MHz": 0.023}, "Cl1": {"Vzz_1e21_V_per_m2": -5.6, "asymmetry": 0.32, "Vzz_axis": "at right angles to c", "isotope": "35Cl", "quadrupole_coupling_size_MHz": 11.1, "highest_NQR_line_MHz": 5.63}, "Cl2": {"Vzz_1e21_V_per_m2": 12.0, "asymmetry": 0.0, "Vzz_axis": "along its bonds to Mn and Zn", "isotope": "35Cl", "quadrupole_coupling_size_MHz": 23.8, "highest_NQR_line_MHz": 11.9}, "Cl3": {"Vzz_1e21_V_per_m2": -6.67, "asymmetry": 0.56, "Vzz_axis": "at right angles to c", "isotope": "35Cl", "quadrupole_coupling_size_MHz": 13.2, "highest_NQR_line_MHz": 6.93}}}, "ground_state": {"method": "r²SCAN+U+rVV10", "program": "dft", "energy_above_hull_meV_per_atom": 8, "magnetic_order": "antiferromagnetic"}, "notes_on_the_results": {"notes": ["By Löwdin's projections, Cl1's p orbital along the axis of Vzz holds 1.88 electrons, and the two across it 1.83 each on average; Cl2's p orbital along the axis of Vzz holds 1.80 electrons, and the two across it 1.89 each on average; Cl3's p orbital along the axis of Vzz holds 1.89 electrons, and the two across it 1.83 each on average. These counts move charge from anions to cations, so they compare only between sites with like neighbours, and to about 0.03 electron. In our tests an imbalance of under 0.2 electron followed the gradient poorly."]}, "run_times": {"this_property": ["r²SCAN+U+rVV10 single point with electric field gradients (30 atoms, 64 k-points, spin-polarised): 1.9 min on 16 vCPUs (Intel Xeon).", "r²SCAN+U+rVV10 single point (30 atoms, 64 k-points, spin-polarised): 2.1 min on 16 vCPUs (Intel Xeon).", "Together these used 65 vCPU-minutes."]}}